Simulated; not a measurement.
{"molecule": "Y(OMe)", "what": "The cross section and rate for the ionisation of methoxoyttrium by electrons, with its polarisability, in the gas", "formula": "CH3OY", "ligands": {"OMe": "methoxo"}, "about": "Each species is calculated as one molecule in vacuum, in its lowest form found. Molecules are chosen to fill series, and some have never been made.", "series": ["The ions of M(OMe), in the gas", "The ions of YX, in the gas", "The ions of Y(OMe)ₙ, in the gas"], "method": {"structure": "The lowest form found of the neutral, a singlet, from starts that the learned potential OrbMol-v2 proposed. It was relaxed in ωB97X-D3(BJ), in PySCF.", "cross_section": "The binary-encounter-Bethe (BEB) model of Kim and Rudd (Phys. Rev. A 50, 3954), a formula with no fitted constant, on the binding and kinetic energies of Hartree–Fock orbitals from PySCF 2.15.1. Those are in def2-TZVP. The level with the largest share (100%) of the orbital that ωB97X-D3(BJ)'s ion lacks is moved to ωB97M-V's vertical ionisation energy, as is any that lies above that, and the others keep Hartree–Fock's energies, which are often too deep. The rates depend strongly on those levels, so they're rougher than the peak. It's the total over all the ions that a collision gives, but leaves out excitation followed by autoionisation. Orbitals of like energies are listed together. Atoms beyond Ne have that basis uncontracted, and SBKJC core potentials, after Huo and Kim (Chem. Phys. Lett. 319, 576). Ionisation from those cores is left out.", "on_G₀W₀'s_levels": "The same sum, on ωB97X-D3(BJ)'s orbitals in that basis, with their binding energies from PySCF's G₀W₀ (density-fitted, by analytic continuation), and with no level moved. Each estimates a band of the photoelectron spectrum, without spin–orbit coupling, though beyond about 20 eV a real band often breaks up into satellites. Levels that DFT puts deeper than 40 eV only keep DFT's energies, and are marked so. A level's make-up is Löwdin's, in the free atoms' orbitals.", "dipole_and_polarisability": "ωB97M-V without its VV10 term, in PySCF, with all electrons in x2c-TZVPPall and diffuse functions. The polarisability is the electronic part alone, from the dipole in small static fields."}, "checks_against_measurements": ["On 1 measured peak cross section of a transition metal's compound, BEB on Hartree–Fock's levels is off by 0.30 Å² (2.0%), but that is too few to judge. BEB on G₀W₀'s levels is off by 9.7%.", "The rates, and the cross sections away from the peak, aren't checked.", "On 23 measured first photoelectron bands of transition metals' compounds (mostly closed shells), G₀W₀ is off by a mean of 0.25 eV (2.6%) and at most 0.7 eV, which passes the limit of 5% that was set beforehand. Their deeper levels aren't checked.", "On 16 measured polarisabilities (of hydrides, halides, three metallocenes and OsO4), ωB97M-V is off by a mean of 0.31 Å³ (3.6%), which passes the limit of 6% that was set beforehand, as do its trends. It had no case like this one, so this counts as unchecked."], "vertical_ionisation_energy_eV": {"ωB97M-V": 6.09, "PBE0-D3(BJ)": 5.89, "r²SCAN-D4": 5.67, "B2GP-PLYP-D3(BJ)": 5.98, "CCSD(T)": 6.13}, "Hartree–Fock_orbitals_[binding_eV,kinetic_eV,electrons]": [[5.5, 8.0, 2, "moved to the ionisation energy"], [12.1, 49.7, 4], [16.4, 54.0, 2], [16.7, 33.9, 4], [24.5, 44.2, 2], [34.1, 59.8, 2], [36.4, 36.7, 4], [38.3, 47.4, 2], [61.9, 24.5, 2], [306.7, 436.0, 2], [558.8, 794.4, 2]], "BEB_cross_section_Å²": {"8 eV": 1.73, "10 eV": 3.2, "12 eV": 4.24, "15 eV": 5.6, "20 eV": 7.31, "30 eV": 9.21, "50 eV": 10.3, "70 eV": 10.2, "100 eV": 9.53, "200 eV": 7.3, "500 eV": 4.22, "1000 eV": 2.55}, "its_peak": {"eV": 56, "Å²": 10.3}, "BEB_rate_coefficient_for_Maxwellian_electrons_m³_per_s": {"kT = 2 eV": {"value": 3.6e-15, "with_the_methods'_highest_and_lowest_ionisation_energies": [3.5e-15, 5e-15]}, "kT = 3 eV": {"value": 1.3e-14, "with_the_methods'_highest_and_lowest_ionisation_energies": [1.3e-14, 1.7e-14]}, "kT = 5 eV": {"value": 4.1e-14, "with_the_methods'_highest_and_lowest_ionisation_energies": [4.1e-14, 5e-14]}, "kT = 10 eV": {"value": 1.2e-13, "with_the_methods'_highest_and_lowest_ionisation_energies": [1.2e-13, 1.4e-13]}}, "on_G₀W₀'s_levels": {"G₀W₀_levels_[binding_eV,kinetic_eV,electrons,make-up]": [[5.9, 9.3, 2, "87% Y 5s"], [10.9, 52.1, 4, "65% O 2p"], [15.1, 55.7, 2, "56% O 2p, 21% C 2p"], [15.5, 32.8, 4, "48% C 2p, 24% H 1s"], [21.9, 46.1, 2, "35% C 2s, 32% H 1s"], [29.5, 66.8, 2, "50% O 2s"], [33.4, 36.7, 4, "100% Y 4p"], [33.9, 40.4, 2, "80% Y 4p"], [54.7, 24.7, 2, "99% Y 4s", "DFT's"], [280.7, 435.6, 2, "99% C 1s", "DFT's"], [522.6, 793.8, 2, "100% O 1s", "DFT's"]], "BEB_cross_section_Å²": {"8 eV": 1.88, "10 eV": 3.32, "12 eV": 4.53, "15 eV": 5.99, "20 eV": 8.01, "30 eV": 10.1, "50 eV": 11.4, "70 eV": 11.3, "100 eV": 10.6, "200 eV": 8.07, "500 eV": 4.65, "1000 eV": 2.8}, "its_peak": {"eV": 57, "Å²": 11.4}, "BEB_rate_coefficient_for_Maxwellian_electrons_m³_per_s": {"kT = 2 eV": 3.9e-15, "kT = 3 eV": 1.4e-14, "kT = 5 eV": 4.5e-14, "kT = 10 eV": 1.3e-13}, "agreement": "Its first level, at 5.93 eV, is 3% below ωB97M-V's vertical ionisation energy. Its peak is 11% above that on Hartree–Fock's levels, and its rate at kT = 3 eV is 8% above theirs."}, "in_ωB97M-V": {"dipole_moment_D": 0.49, "mean_polarisability_Å³": 22.1}, "atoms_in_ωB97X-D3(BJ)_Å": "Y 0.000 0.000 0.000; C 1.878 -1.553 2.291; O 1.090 -0.903 1.332; H 1.249 -1.950 3.095; H 2.425 -2.384 1.834; H 2.601 -0.856 2.726", "run_times": ["ωB97X-D3(BJ) relaxations of a neutral species, with its vibrations, and its single points in four functionals and with spin–orbit coupling, and its ions at that structure, its Hartree–Fock orbitals and its dipole in small fields, in PySCF (6 atoms): 316 s on 4 vCPUs (AMD EPYC).", "ωB97X-D3(BJ) single points of a neutral and its cation, with the neutral's Hartree–Fock orbitals and G0W0 levels, in PySCF (6 atoms): 17 s on 4 vCPUs (AMD EPYC)."]}